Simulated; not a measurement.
{"material": "amorphous Al₉₃Sr₇ oxynitride with 30% N", "family": "amorphous high-κ oxides", "design": {"base": "Al", "second": "Sr", "second_percent": 7, "third": null, "third_percent": 0, "fourth": null, "fourth_percent": 0, "nitrogen": 30}, "nominal_atomic_percent": {"Al": 40.9, "N": 16.81, "O": 39.22, "Sr": 3.08}, "method": "One cell of this glass, which learned potentials quenched from the melt and DFT then relaxed. One cell's values scatter about the glass's. Springs kept the hot anions from pairing. So fast a quench leaves more disorder than a real glass has, and the composition may really crystallise or unmix. VASP then calculated the cells in r²SCAN+rVV10 at one k-point, without spin. A cell counts as relaxed if no force is over 0.15 eV/Å. A learned potential proposes how the ions follow a strain or a field, and directions in which it slides are pinned. That can leave one cell's modulus a fifth too high. The moduli are Voigt's averages, an upper bound. Neighbours are counted within 1.32 times the cation's usual distance to its three nearest anions, and their means are over the cations. The mean bond length averages each kind of bond's median. The formation energy is from the elements' crystals and molecules, whose runs had their own cutoff and k-meshes, with no correction. The electrons' responses are plain r²SCAN's. The spectrum is of independent electrons on a finer mesh, with the empty bands raised by HSE06's shift. Tauc's line is fitted where α is 30,000 to 200,000 per cm, and no gap is given where it ends well below the cells' lowest transitions. The index is at 633 nm, from ε∞ in a finite field, with that spectrum's dispersion.", "check_against_measurements": {"summary": "Against measurements on dense films and bulk glasses of oxides and oxynitrides, this method's mean error, and its root-mean-square error in a change, were: density 1% low and 5% (45 cases); Young's modulus 18% low and 21% (29 cases); index 1% high and 3% (34 cases); dielectric constant κ 3% low and 37% (76 cases); Tauc gap 13% low and 23% (31 cases, and 1 with no value). Over amorphous materials of all sorts, they were 1% high and 2% for 50 bond lengths, and 1% high and 13% for 53 coordination numbers. No formation energy or thermal conductivity was compared.", "properties": {"density": {"bar": "met", "least_change_taken_as_resolved": "12%"}, "Young's modulus": {"bar": "missed, with an error in a change of 21% (23% among films), against a bar of 11% and 64% for predicting no change", "least_change_taken_as_resolved": "26%"}, "refractive index": {"bar": "missed, with an error in a change of 4.1% among films, against a bar of 3.5% and 19% for predicting no change", "least_change_taken_as_resolved": "7%"}, "dielectric constant κ": {"bar": "missed, with an error in a change of 37% (45% among films), against a bar of 15% and 90% for predicting no change", "least_change_taken_as_resolved": "57%"}, "Tauc gap": {"bar": "missed, with an error in a change of 23%, against a bar of 9% and 39% for predicting no change", "least_change_taken_as_resolved": "26%"}, "mean bond length": {"bar": "missed, with an error in a change of 2.7% among films, against a bar of 2% and 22% for predicting no change", "least_change_taken_as_resolved": "4%"}, "mean coordination number": {"bar": "missed, with an error in a change of 13% (15% among films), against a bar of 10% and 69% for predicting no change", "least_change_taken_as_resolved": "17%"}}}, "atoms_in_the_cell": {"Al": 41, "N": 17, "O": 39, "Sr": 3}, "density_g_per_cm3": 3.273, "youngs_modulus_gpa": 176.693, "mean_coordination": 4.432, "mean_bond_length_angstrom": 1.923, "formation_energy_ev_per_atom": -2.619, "static_dielectric_constant": 9.009, "refractive_index": 1.824, "tauc_gap_ev": 4.109, "bulk_modulus_gpa": 135.085, "shear_modulus_gpa": 68.913, "electronic_dielectric_constant": 3.246, "hse06_gap_between_levels_at_gamma_ev": 3.976, "failures": [], "structure_from_the_learned_potential": {"cubic_cell_side_angstrom": 10.423, "positions_angstrom": {"Al": [[1.553, 4.865, 9.786], [6.557, 8.232, 4.785], [10.19, 5.572, 2.632], [9.827, 7.699, 4.849], [2.744, 1.905, 5.869], [0.166, 2.535, 2.838], [10.406, 10.364, 8.422], [10.261, 1.749, 5.554], [4.816, 0.797, 0.485], [4.229, 9.176, 3.325], [5.261, 8.012, 0.772], [0.355, 2.941, 7.714], [1.813, 9.304, 6.398], [7.14, 2.43, 6.202], [9.229, 0.81, 0.574], [1.599, 1.758, 0.18], [3.334, 1.806, 2.837], [2.408, 9.354, 0.919], [8.366, 8.062, 7.3], [8.254, 4.583, 8.25], [1.505, 6.325, 6.799], [4.573, 5.705, 0.05], [4.001, 7.113, 5.951], [3.757, 6.699, 2.728], [7.185, 5.371, 3.472], [0.407, 7.62, 9.314], [6.993, 1.528, 8.7], [1.327, 10.168, 3.823], [9.906, 3.73, 0.315], [5.764, 9.613, 7.341], [9.97, 8.467, 1.807], [2.136, 4.244, 4.631], [8.393, 6.33, 0.55], [6.058, 6.761, 8.564], [6.638, 5.583, 5.994], [7.459, 9.281, 10.28], [3.301, 8.193, 8.711], [3.167, 0.567, 8.537], [5.331, 3.1, 4.382], [2.255, 4.288, 1.644], [9.693, 4.471, 5.45]], "N": [[3.711, 8.349, 1.747], [8.215, 8.417, 5.517], [9.229, 2.411, 1.419], [7.327, 3.101, 7.963], [3.027, 0.551, 10.4], [9.829, 8.64, 8.204], [4.599, 7.31, 9.579], [0.82, 3.14, 9.472], [0.281, 4.218, 3.822], [2.63, 7.795, 7.027], [0.612, 5.007, 1.047], [1.226, 2.964, 6.077], [9.829, 7.278, 3.107], [3.485, 2.826, 4.408], [0.031, 1.025, 3.906], [3.209, 4.582, 0.051], [1.852, 2.473, 1.897]], "O": [[5.982, 9.225, 3.454], [1.1, 6.09, 8.582], [6.05, 5.199, 9.592], [3.053, 0.075, 3.15], [3.712, 7.657, 4.243], [8.719, 4.876, 9.942], [0.745, 8.89, 5.035], [6.897, 8.55, 8.343], [1.926, 8.349, 9.905], [5.941, 3.938, 5.872], [2.82, 5.232, 3.038], [6.18, 6.514, 4.455], [8.259, 5.394, 2.049], [6.268, 1.689, 4.807], [0.04, 6.298, 5.828], [8.755, 2.666, 5.403], [9.722, 4.316, 7.312], [8.689, 9.694, 1.329], [4.281, 9.679, 8.275], [6.128, 4.044, 3.155], [7.147, 7.56, 0.324], [8.07, 0.468, 9.655], [4.872, 1.734, 1.965], [3.523, 1.855, 7.448], [10.008, 1.294, 7.342], [5.306, 8.592, 6.012], [2.756, 5.461, 5.85], [5.836, 9.726, 0.473], [2.357, 0.243, 5.451], [0.291, 0.533, 10.114], [7.658, 6.203, 7.582], [1.007, 9.441, 2.04], [5.225, 6.218, 7.001], [1.682, 10.235, 7.924], [9.802, 7.422, 0.327], [6.645, 0.676, 7.206], [8.137, 5.212, 4.986], [5.16, 6.262, 1.659], [5.609, 1.817, 9.736]], "Sr": [[4.716, 3.781, 8.047], [7.866, 0.457, 3.641], [6.624, 3.425, 0.965]]}}, "structure_relaxed_by_dft": {"cubic_cell_side_angstrom": 10.422, "positions_angstrom": {"Al": [[1.557, 4.862, 9.79], [6.567, 8.242, 4.78], [10.194, 5.566, 2.628], [9.831, 7.692, 4.849], [2.737, 1.913, 5.872], [0.162, 2.533, 2.842], [10.414, 10.358, 8.417], [10.249, 1.734, 5.551], [4.813, 0.796, 0.48], [4.227, 9.175, 3.327], [5.268, 8.01, 0.778], [0.35, 2.939, 7.707], [1.82, 9.301, 6.392], [7.134, 2.424, 6.211], [9.225, 0.807, 0.561], [1.596, 1.755, 0.182], [3.336, 1.802, 2.839], [2.406, 9.349, 0.921], [8.373, 8.053, 7.306], [8.262, 4.586, 8.253], [1.51, 6.321, 6.8], [4.571, 5.705, 0.053], [4.008, 7.115, 5.947], [3.751, 6.702, 2.723], [7.194, 5.372, 3.476], [0.413, 7.614, 9.32], [6.986, 1.534, 8.699], [1.323, 10.163, 3.822], [9.905, 3.736, 0.31], [5.771, 9.61, 7.34], [9.963, 8.468, 1.805], [2.125, 4.245, 4.631], [8.385, 6.33, 0.551], [6.062, 6.76, 8.573], [6.647, 5.591, 5.997], [7.455, 9.28, 10.269], [3.3, 8.196, 8.712], [3.172, 0.566, 8.532], [5.32, 3.114, 4.402], [2.261, 4.283, 1.644], [9.696, 4.469, 5.453]], "N": [[3.712, 8.347, 1.747], [8.223, 8.399, 5.526], [9.23, 2.409, 1.416], [7.326, 3.107, 7.965], [3.023, 0.547, 10.399], [9.838, 8.633, 8.2], [4.596, 7.309, 9.579], [0.821, 3.135, 9.47], [0.277, 4.213, 3.82], [2.635, 7.791, 7.028], [0.621, 5.002, 1.046], [1.212, 2.965, 6.064], [9.818, 7.272, 3.104], [3.476, 2.83, 4.406], [0.019, 1.02, 3.897], [3.216, 4.562, 0.048], [1.852, 2.469, 1.9]], "O": [[5.985, 9.232, 3.45], [1.106, 6.086, 8.586], [6.051, 5.202, 9.601], [3.047, 0.073, 3.15], [3.718, 7.652, 4.241], [8.721, 4.878, 9.944], [0.758, 8.876, 5.026], [6.9, 8.549, 8.348], [1.927, 8.348, 9.903], [5.941, 3.943, 5.887], [2.817, 5.234, 3.034], [6.191, 6.522, 4.453], [8.262, 5.383, 2.049], [6.246, 1.694, 4.82], [0.047, 6.293, 5.826], [8.745, 2.657, 5.406], [9.718, 4.315, 7.309], [8.683, 9.69, 1.312], [4.287, 9.678, 8.271], [6.133, 4.041, 3.169], [7.14, 7.561, 0.326], [8.06, 0.471, 9.647], [4.875, 1.729, 1.963], [3.508, 1.87, 7.455], [10.013, 1.285, 7.337], [5.312, 8.599, 6.006], [2.76, 5.453, 5.855], [5.833, 9.728, 0.464], [2.352, 0.252, 5.453], [0.288, 0.537, 10.105], [7.663, 6.204, 7.594], [1.002, 9.441, 2.036], [5.237, 6.231, 7.0], [1.691, 10.227, 7.924], [9.801, 7.414, 0.328], [6.639, 0.681, 7.204], [8.136, 5.2, 4.994], [5.156, 6.26, 1.659], [5.599, 1.822, 9.732]], "Sr": [[4.72, 3.784, 8.059], [7.824, 0.528, 3.583], [6.616, 3.435, 0.97]]}}, "run_times": ["melt and quench on the learned potential PET-MAD-S 1.6 (with VASP's single points, to correct its pressure), 6 runs (98 to 100 atoms): 4,110 to 6,806 s each on 4 vCPUs (AMD EPYC, Intel Xeon).", "r²SCAN+rVV10 relaxation in VASP, 6 runs (98 to 100 atoms): 275 to 511 s each on 16 vCPUs (AMD EPYC, Intel Xeon).", "r²SCAN response to a field in VASP, 4 runs (98 to 100 atoms): 766 to 903 s each on 16 vCPUs (AMD EPYC).", "r²SCAN+rVV10 force constants in VASP, 4 runs (98 to 100 atoms): 467 to 873 s each on 16 vCPUs (AMD EPYC, Intel Xeon).", "r²SCAN+rVV10 elastic constants in VASP, 6 runs (98 to 100 atoms): 464 to 1,446 s each on 16 vCPUs (AMD EPYC, Intel Xeon).", "HSE06 levels in VASP, 4 runs (98 to 100 atoms): 77 to 100 s each on 16 vCPUs (AMD EPYC, Intel Xeon).", "r²SCAN optical spectrum in VASP, 4 runs (98 to 100 atoms): 294 to 561 s each on 16 vCPUs (AMD EPYC, Intel Xeon)."]}